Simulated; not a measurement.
{"formula": "La6SnO12", "space_group": "P-1", "property": "dielectric response", "method": {"name": "PBEsol perturbation theory, at 0 K", "program": "dft", "known_error": "In our tests of PBEsol on magnetic insulators, nearly all with a U, the electronic permittivity was typically 17% above the measured one (17 crystals, whose mean errors ran from 5 to 40%), and the static one typically 15% off, mostly too high, and at worst by about 43% (19, many measured at room temperature)."}, "notes": ["HSE06, or a U, can also open a gap in a crystal that is really a metal, and an insulator's response then doesn't apply to it.", "The remaining notes are on the crystal's structure and ground state.", "r²SCAN can give a metal moments that are too large, or that the real one lacks, and can choose the wrong order."], "caution": "Some of these results are doubtful; see the notes after them.", "structure": {"cell": {"a": 6.768, "b": 6.866, "c": 6.971, "alpha": 98.91, "beta": 101.46, "gamma": 96.77}, "sites": [["La", "2i", 0.1483, 0.6084, 0.2817], ["La", "2i", 0.2963, 0.1352, 0.5986], ["La", "2i", 0.3901, 0.7045, 0.8585], ["Sn", "1a", 0, 0, 0], ["O", "2i", 0.0449, 0.7013, 0.9376], ["O", "2i", 0.0606, 0.9586, 0.2959], ["O", "2i", 0.154, 0.4407, 0.5753], ["O", "2i", 0.2965, 0.0647, 0.9554], ["O", "2i", 0.4119, 0.8224, 0.5612], ["O", "2i", 0.4566, 0.5986, 0.1808]], "relaxed_in": "r²SCAN", "starting_structure": "a calculated one from the Alexandria database"}, "values": {"static_permittivity": null, "electronic_permittivity": null, "ionic_permittivity": null, "refractive_index": null, "principal_refractive_indices": null, "birefringence": null, "reflectance_below_the_gap": null, "electronic_polarisability_Å3_per_formula_unit": null, "static_permittivity_tensor": null, "electronic_permittivity_tensor": null, "born_charges_e": null, "infrared_active_frequencies_cm-1": null, "permittivity_that_each_adds": null, "other_optical_frequencies_cm-1": null, "highest_polar_longitudinal_frequency_cm-1": null}, "ground_state": {"method": "r²SCAN", "program": "dft", "energy_above_hull_meV_per_atom": 102, "magnetic_order": "antiferromagnetic"}, "notes_on_the_results": {"notes": ["No permittivity is given. In r²SCAN the gap is under 0.3 eV, so the crystal was relaxed again in PBEsol. These results are for that crystal, and the structure that is given is the one from which it began. The new cell is 2.3% smaller. In PBEsol the crystal has no gap, so it screens a steady field completely.", "The crystal has no gap in r²SCAN, and a separate run found one of 0.22 eV in HSE06. That gap is without spin–orbit coupling, which could narrow or close it.", "The remaining notes are on the crystal's structure and ground state.", "The crystal's relaxation began in space group R-3 with 19 atoms in the primitive cell, and didn't keep that symmetry.", "Against the structure on which the magnetic orders were first compared, the lowest one's relaxation strains the crystal by up to 3.3% and shifts atoms by up to 0.17 Å.", "The ground state's Fermi level lies about 0.2 eV below a gap of about 0.6 eV, with 2 holes between them for every 38 atoms. The crystal's carriers and moments are those of holes in its anions' p bands. A functional without exact exchange spreads such holes too far, and so can a hybrid on the same symmetric structure. A real crystal would probably trap them, on single anions or in bonds between two, and not be a magnetic metal."]}, "run_times": {"this_property": ["PBEsol single point, 2 runs (38 atoms, spin-polarised): 17 s (18 k-points) and 78 s (168 k-points) on 16 vCPUs (AMD EPYC).", "PBEsol relaxation (38 atoms, 72 k-points, spin-polarised, 7 steps): 2.0 min on 16 vCPUs (AMD EPYC).", "PBEsol single point with band energies (38 atoms, 168 k-points, bands at 241 k-points, spin-polarised): 4.7 min on 16 vCPUs (AMD EPYC).", "Together these used 2.2 vCPU-hours."]}}